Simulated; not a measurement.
{"material": "amorphous SiO₂/largely crystalline HfO₂ with an oxide layer of 75% Al and 25% Ag", "family": "dipole layers between amorphous silica and largely crystalline hafnia", "design": {"dopant": "Al", "codopant": "Ag", "share": 25}, "added_cations_1e14_per_cm2": {"Ag": 1.81, "Al": 5.44}, "method": "Learned potentials made this structure. NEP89 quenched the two films, and PET-MAD relaxed them, and then, with every mass set to 25 u, melted the middle of the stack at 5000 K, held it at 3200 K for 4.5 ps, cooled it to 1400 K in 9 ps and then to 100 K, and relaxed it. r²SCAN at 500 eV (PAW, Γ point, dipole correction) then relaxed it for up to 12 steps, towards 0.12 eV/Å. Atoms tagged 0 stayed where the potentials put them, and those tagged 2 moved as one body. The undoped stacks' and crystalline oxides' values were calculated beforehand in the DFT code, with the same PAW files. A threshold shift is the vacuum step of a blank, which is the same stack with a layer of HfO₂, less this stack's.", "check_against_measurements": "This method missed its check: for six elements, differences between mean shifts were 0.32 V off, where 0.25 was allowed and predicting no change gives 0.44. That supports a large change's direction, and not its size. The other quantities are unchecked. No measured shift was compared for Ag. Measured with Al alone, in other stacks: +40 mV for each 10¹⁴/cm² (Suarez-Segovia et al., IEEE Electron Device Letters), and +0.12 V for 0.56 nm of its oxide (Zheng et al., IEEE Transactions on Electron Devices, 2022).", "limits": "There is no silicon channel, gate metal or fixed charge, and the layer was put at the interface by hand. The potentials have no explicit long-range electrostatics. PET-MAD's energies favour large dipoles more than r²SCAN's do, so it probably exaggerates differences between layers. The slab's free faces can set its gap. The melt's height is fixed by an assumed volume for each oxide, which the added thickness mostly repeats.", "note": "This is one small glass. Its step scatters from glass to glass by 0.6 to 1.2 V, depending on the layer, so only the mean of many is a prediction. A state's shares are as the DFT code divides it among the atoms, and another division would give other shares.", "zero_of_the_shifts": "The blank only adds HfO₂ to HfO₂, which should shift nothing, yet its vacuum step lies 0.26 ± 0.05 V from that of the stack with no layer, for an unknown cause. So the zero of these shifts is unsure by about that much, and those from the blank were mostly more negative than the measured ones.", "threshold_shift_of_all_cells_V": {"mean": -0.353, "standard_error": 0.078, "cells": 125, "mean_from_the_stack_with_no_layer": -0.095}, "r2SCAN": {"vacuum_step_hafnia_less_silica_eV": -2.418, "slab_gap_eV": 1.272, "highest_filled_state_shares": {"O": 0.93, "Si": 0.07, "Hf": 0.0, "Al": 0.0, "Ag": 0.0}, "lowest_empty_state_shares": {"O": 0.45, "Si": 0.37, "Hf": 0.01, "Al": 0.02, "Ag": 0.15}, "threshold_shift_V": 0.826, "largest_force_left_eV_per_angstrom": 1.458, "dopants": {"Ag": {"effective_coordination_number": 3.07, "oxygen_bond_angstrom": 2.298, "share_of_its_oxygens_on_Si": 0.43, "share_of_its_oxygens_on_Hf": 0.57}, "Al": {"effective_coordination_number": 3.72, "oxygen_bond_angstrom": 1.762, "share_of_its_oxygens_on_Si": 0.37, "share_of_its_oxygens_on_Hf": 0.53}}, "Si_O_Si_bridges": 42, "oxygens_on_one_Si": 11, "O_O_bonds": 0}, "structure_from_the_learned_potentials": {"cell_angstrom": [10.5, 10.5, 28.0], "elements": "O O O Si O O Si O O Si Si Si O O Si Si O Si O Si O Si Si Si O O Si O Si O O O Si Si O O Si O O Si O O Si O O O O O O O O O O Si O Si Si O O Si O O O O O O O O Si O O O O O O O Hf Hf Hf Hf Hf Hf O Hf O Hf O O O O Hf O Hf O O O Hf O O Hf O O O O O O Hf Hf O O O O Hf Hf O O O O O O O O O O Hf O O O O O Hf Hf Hf Hf O Hf O Hf O O O O O Hf O Al Al Al O O O Al O Al Ag O Ag Al O O O O", "tags": "100100001000001110111101111100100010100001000010111100110001100001110101211222212111111212221122221122111111212121212111212221212211222212121221111111111111111111", "positions_angstrom": [[9.602, 10.063, 15.395], [1.394, 6.51, 7.308], [8.62, 4.161, 5.05], [1.54, 4.247, 11.402], [8.257, 10.079, 8.59], [5.277, 7.773, 5.522], [3.845, 8.242, 6.09], [9.301, 0.424, 6.489], [4.564, 8.386, 10.068], [4.896, 7.31, 8.801], [1.675, 0.043, 8.676], [8.517, 4.153, 8.178], [9.757, 8.275, 7.222], [2.667, 0.768, 7.639], [8.659, 9.888, 10.19], [8.155, 0.368, 15.205], [6.846, 2.513, 12.319], [6.628, 7.547, 6.376], [4.812, 5.89, 9.545], [3.08, 1.651, 10.848], [3.759, 2.31, 9.594], [8.786, 7.777, 12.297], [4.367, 3.67, 6.093], [3.612, 7.936, 11.255], [10.279, 9.889, 10.399], [2.755, 4.792, 10.496], [9.722, 5.779, 10.257], [1.618, 4.922, 12.842], [2.022, 5.938, 5.925], [6.277, 7.185, 7.943], [8.175, 8.505, 10.928], [3.202, 4.806, 5.959], [3.911, 0.792, 6.628], [8.727, 9.536, 7.14], [6.393, 2.593, 9.51], [3.847, 7.892, 7.694], [8.172, 1.607, 12.234], [3.892, 2.138, 5.67], [4.679, 3.568, 7.682], [0.535, 7.675, 8.028], [0.061, 2.708, 6.219], [0.242, 4.538, 10.545], [7.195, 4.681, 5.721], [7.486, 8.92, 6.308], [1.434, 8.998, 8.272], [0.747, 5.16, 5.208], [9.618, 2.268, 12.067], [3.81, 9.864, 5.848], [10.495, 6.969, 9.412], [7.934, 0.535, 11.06], [7.716, 7.666, 13.454], [4.218, 1.601, 12.054], [7.202, 4.192, 7.259], [10.064, 4.243, 5.87], [9.296, 6.335, 11.698], [4.231, 5.249, 10.896], [5.148, 2.332, 8.611], [7.341, 6.294, 5.66], [0.371, 0.977, 8.475], [5.305, 2.805, 12.55], [2.295, 0.308, 10.252], [2.702, 7.331, 5.336], [9.688, 4.899, 7.321], [8.979, 2.593, 8.295], [5.714, 4.137, 5.243], [2.303, 8.595, 11.706], [5.004, 4.177, 11.733], [8.465, 5.076, 9.51], [9.943, 1.676, 7.343], [4.032, 6.57, 11.94], [5.21, 1.019, 7.624], [1.554, 7.345, 14.609], [9.91, 0.764, 22.95], [0.811, 9.068, 17.04], [10.023, 9.548, 19.305], [1.161, 3.158, 20.934], [2.913, 4.575, 21.415], [1.161, 1.912, 22.521], [8.166, 7.157, 22.525], [8.144, 8.001, 18.947], [6.413, 4.576, 21.414], [8.161, 2.893, 18.756], [4.725, 9.316, 17.279], [6.43, 5.397, 17.652], [1.352, 3.785, 17.173], [0.935, 9.194, 14.818], [6.327, 4.244, 19.297], [8.172, 8.406, 20.942], [8.263, 1.225, 16.671], [1.162, 5.685, 21.134], [9.913, 9.821, 21.428], [1.164, 8.407, 20.941], [1.15, 2.715, 18.85], [9.914, 7.029, 19.318], [9.916, 8.453, 22.904], [2.912, 8.455, 22.898], [8.162, 1.91, 22.52], [2.91, 3.208, 22.89], [3.083, 2.104, 15.781], [4.717, 2.722, 18.809], [9.911, 3.206, 22.895], [4.661, 0.437, 21.131], [6.427, 6.921, 19.039], [8.372, 6.421, 17.409], [6.367, 9.446, 19.309], [4.65, 6.474, 17.322], [4.635, 8.029, 18.796], [2.846, 5.439, 17.585], [4.664, 5.689, 21.126], [4.776, 3.958, 17.119], [6.41, 3.206, 22.885], [2.912, 1.716, 18.894], [2.91, 9.823, 21.424], [6.427, 0.04, 17.547], [2.917, 6.012, 22.943], [4.823, 1.282, 17.332], [8.164, 0.433, 21.135], [9.825, 1.714, 18.852], [1.074, 1.214, 17.135], [2.634, 9.986, 15.396], [2.912, 0.767, 22.946], [9.906, 4.295, 19.157], [1.16, 0.435, 21.137], [4.659, 3.163, 20.931], [6.412, 9.824, 21.423], [6.585, 1.663, 18.94], [6.414, 6.013, 22.942], [2.964, 4.247, 19.221], [8.168, 3.158, 20.933], [8.164, 5.686, 21.131], [9.877, 0.043, 17.54], [3.087, 0.232, 17.264], [4.66, 1.913, 22.515], [4.665, 7.159, 22.521], [9.913, 6.011, 22.947], [9.914, 4.573, 21.419], [5.048, 3.104, 14.109], [1.164, 7.158, 22.526], [1.815, 2.574, 11.597], [6.415, 8.455, 22.895], [2.814, 9.521, 19.067], [4.663, 8.411, 20.939], [6.41, 0.766, 22.944], [1.153, 8.08, 18.81], [2.876, 6.969, 19.011], [0.739, 9.516, 11.775], [4.111, 3.469, 15.499], [9.923, 5.736, 18.105], [8.225, 0.958, 13.74], [0.986, 6.316, 17.49], [1.072, 0.164, 13.081], [1.409, 2.512, 15.918], [10.193, 8.531, 12.824], [2.051, 5.774, 14.242], [8.112, 7.129, 15.384], [6.685, 10.224, 15.458], [4.638, 0.218, 14.562], [0.536, 1.853, 12.959], [3.039, 4.943, 15.396], [7.766, 3.953, 17.186], [0.589, 2.636, 14.464], [8.171, 9.311, 17.498]]}, "structure_after_r2SCAN": {"cell_angstrom": [10.5, 10.5, 28.0], "elements": "O O O Si O O Si O O Si Si Si O O Si Si O Si O Si O Si Si Si O O Si O Si O O O Si Si O O Si O O Si O O Si O O O O O O O O O O Si O Si Si O O Si O O O O O O O O Si O O O O O O O Hf Hf Hf Hf Hf Hf O Hf O Hf O O O O Hf O Hf O O O Hf O O Hf O O O O O O Hf Hf O O O O Hf Hf O O O O O O O O O O Hf O O O O O Hf Hf Hf Hf O Hf O Hf O O O O O Hf O Al Al Al O O O Al O Al Ag O Ag Al O O O O", "tags": "100100001000001110111101111100100010100001000010111100110001100001110101211222212111111212221122221122111111212121212111212221212211222212121221111111111111111111", "positions_angstrom": [[9.279, 9.514, 15.198], [1.394, 6.51, 7.308], [8.62, 4.161, 5.05], [1.481, 4.179, 11.115], [8.257, 10.079, 8.59], [5.277, 7.773, 5.522], [3.845, 8.242, 6.09], [9.301, 0.424, 6.489], [4.538, 8.367, 10.08], [4.896, 7.31, 8.801], [1.675, 0.043, 8.676], [8.517, 4.153, 8.178], [9.757, 8.275, 7.222], [2.667, 0.768, 7.639], [8.698, 9.857, 10.162], [7.886, -0.074, 14.998], [6.726, 2.363, 12.368], [6.628, 7.547, 6.376], [4.832, 5.871, 9.495], [3.014, 1.61, 10.776], [3.701, 2.222, 9.521], [8.906, 7.705, 12.171], [4.367, 3.67, 6.093], [3.633, 7.948, 11.321], [10.301, 9.91, 10.379], [2.737, 4.722, 10.289], [9.716, 5.747, 10.156], [1.441, 4.785, 12.57], [2.022, 5.938, 5.925], [6.277, 7.185, 7.943], [8.271, 8.426, 10.829], [3.202, 4.806, 5.959], [3.911, 0.792, 6.628], [8.727, 9.536, 7.14], [6.329, 2.587, 9.569], [3.847, 7.892, 7.694], [8.065, 1.505, 12.228], [3.892, 2.138, 5.67], [4.679, 3.568, 7.682], [0.535, 7.675, 8.028], [0.061, 2.708, 6.219], [0.197, 4.459, 10.239], [7.195, 4.681, 5.721], [7.486, 8.92, 6.308], [1.434, 8.998, 8.272], [0.747, 5.16, 5.208], [9.416, 2.348, 12.039], [3.81, 9.864, 5.848], [10.506, 6.973, 9.404], [7.906, 0.425, 11.06], [7.89, 7.686, 13.373], [4.098, 1.536, 12.008], [7.202, 4.192, 7.259], [10.064, 4.243, 5.87], [9.361, 6.236, 11.636], [4.174, 5.196, 10.787], [5.148, 2.332, 8.611], [7.341, 6.294, 5.66], [0.371, 0.977, 8.475], [5.196, 2.747, 12.461], [2.237, 0.215, 10.278], [2.702, 7.331, 5.336], [9.688, 4.899, 7.321], [8.979, 2.593, 8.295], [5.714, 4.137, 5.243], [2.459, 8.734, 11.966], [4.927, 4.117, 11.644], [8.396, 5.135, 9.463], [9.943, 1.676, 7.343], [3.924, 6.486, 11.829], [5.21, 1.019, 7.624], [0.668, 6.601, 14.627], [9.51, -0.072, 22.689], [0.575, 8.484, 16.907], [9.577, 8.733, 19.047], [0.761, 2.321, 20.674], [2.514, 3.738, 21.155], [0.761, 1.076, 22.261], [7.767, 6.32, 22.264], [7.769, 7.3, 18.656], [6.013, 3.74, 21.154], [7.782, 2.081, 18.425], [4.341, 8.521, 17.01], [6.057, 4.645, 17.446], [1.084, 3.106, 17.0], [0.568, 8.565, 14.601], [5.944, 3.427, 19.033], [7.772, 7.57, 20.682], [7.988, 0.644, 16.539], [0.763, 4.849, 20.874], [9.514, 8.985, 21.167], [0.765, 7.57, 20.681], [0.775, 1.966, 18.593], [9.487, 6.243, 19.091], [9.517, 7.617, 22.644], [2.512, 7.619, 22.637], [7.762, 1.074, 22.259], [2.511, 2.371, 22.63], [2.773, 1.614, 15.207], [4.272, 1.924, 18.529], [9.512, 2.37, 22.635], [4.262, -0.4, 20.871], [6.08, 6.144, 18.835], [7.973, 5.72, 17.146], [5.977, 8.672, 19.022], [4.302, 5.733, 17.128], [4.289, 7.246, 18.557], [2.461, 4.714, 17.407], [4.264, 4.853, 20.866], [4.344, 3.238, 16.918], [6.01, 2.37, 22.625], [2.46, 0.882, 18.644], [2.511, 8.987, 21.164], [5.972, -0.689, 17.209], [2.517, 5.176, 22.683], [4.287, 0.487, 17.051], [7.765, -0.403, 20.875], [9.499, 0.925, 18.665], [0.677, 0.614, 16.702], [2.308, 9.26, 15.149], [2.512, -0.07, 22.686], [9.497, 3.507, 18.868], [0.76, -0.402, 20.876], [4.26, 2.326, 20.671], [6.012, 8.988, 21.163], [6.15, 0.887, 18.585], [6.014, 5.176, 22.682], [2.6, 3.431, 19.016], [7.768, 2.321, 20.673], [7.765, 4.85, 20.871], [9.528, -0.65, 17.323], [2.616, -0.683, 17.09], [4.261, 1.076, 22.255], [4.266, 6.323, 22.261], [9.513, 5.175, 22.687], [9.514, 3.736, 21.159], [4.887, 3.043, 14.01], [0.764, 6.322, 22.266], [1.704, 2.524, 11.385], [6.015, 7.618, 22.635], [2.46, 8.712, 18.862], [4.264, 7.575, 20.679], [6.01, -0.07, 22.684], [0.738, 7.276, 18.585], [2.495, 6.212, 18.808], [0.881, 9.674, 11.703], [3.715, 3.06, 15.216], [9.49, 4.978, 17.855], [8.185, 0.772, 13.715], [0.57, 5.582, 17.299], [0.908, 0.323, 13.014], [1.143, 2.002, 15.614], [10.345, 8.464, 12.627], [1.246, 5.028, 14.267], [8.013, 6.611, 15.152], [6.372, 9.867, 15.152], [4.102, 0.002, 14.181], [0.399, 1.967, 12.803], [2.605, 4.485, 15.281], [7.429, 3.258, 16.933], [0.516, 2.889, 14.286], [7.78, 8.662, 17.21]]}, "run_times": ["melt and quench of 2 cells with the learned potential PET-MAD, 64 runs (162 atoms): 2,179 to 6,500 s each on 4 vCPUs (AMD EPYC, Intel Xeon).", "r²SCAN relaxation, 127 runs (162 atoms): 92 to 948 s each on 16 vCPUs (AMD EPYC, Intel Xeon).", "HSE06 single point, 4 runs (162 atoms): 328 to 1,134 s each on 16 vCPUs (AMD EPYC, Intel Xeon)."]}